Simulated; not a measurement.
{"formula": "Mg3RhGa2", "space_group": "Immm", "property": "orbital make-up of the electronic states", "method": {"name": "r²SCAN, with Löwdin's projections of the states", "program": "our DFT code", "known_error": "In our tests on 61 crystals, our DFT code and VASP agreed within 0.05 eV on a centre and 1 point on a share nine times in ten, but another choice of orbitals often changes a share by 10 to 60% of itself, and typically moves a centre by 0.1 eV, or by 0.3 for an early metal's d and 0.7 for a metal's p."}, "notes": ["Our DFT code projects the states on free atoms' orbitals, made orthogonal by Löwdin's method, and our own script averages over energy, so counts and shares are approximate.", "A shell's centre is the mean energy of the middle 80% of its filled states, over all its element's atoms, and its marks are the means around their 10% and 90% points. Its count includes its share of the bonds, so a formally empty shell has one too.", "Energies are from the Fermi level, and states are counted down to −12 eV, or −17 for Ga 4s and Ga 4p. A shell may have gaps between its marks, so its centre is a mean and needn't be a level. Weight in a distant band can pull a mark far out, and the centre too.", "Densities of states are of both spins, and are converged to about 5%, except beside narrow peaks and in dips. Those at the Fermi level are averaged over about 0.1 eV, so beside a steep edge they take in its tail.", "The rest of the states lies in shells that aren't named, such as most elements' outer s, or in no orbital, as between the atoms. Most metals' empty p shells aren't projected on, so their neighbours' counts and shares take in part of that weight."], "values": {"filled_shells": {"Rh 4d": {"electrons_per_atom": 8.7, "centre_eV": -2.58, "lower_mark_eV": -4.3, "upper_mark_eV": -1.1}, "Ga 4s": {"electrons_per_atom": 1.5, "centre_eV": -6.56, "lower_mark_eV": -8.6, "upper_mark_eV": -2.2}, "Ga 4p": {"electrons_per_atom": 3.0, "centre_eV": -2.8, "lower_mark_eV": -5.8, "upper_mark_eV": -0.6}}, "states_at_the_fermi_level_per_eV_per_atom": 0.44, "mean_states_per_eV_per_atom_in_ranges_from_the_fermi_level": {"−1.5 to 0 eV": 0.43, "−0.3 to 0 eV": 0.48, "0 to 0.3 eV": 0.41, "0 to 1.5 eV": 0.32}, "shares_at_the_fermi_level_percent": {"Ga 4p": 45, "Rh 4d": 29, "Ga 4s": 5, "the rest": 21}, "states_at_the_fermi_level_per_eV_per_atom_of_its_element": {"Rh 4d": 0.75, "Ga 4s": 0.071, "Ga 4p": 0.6}}, "structure": {"cell": {"a": 3.218, "b": 4.399, "c": 15.128}, "sites": [["Mg", "2a", 0, 0, 0], ["Mg", "4j", 0.5, 0, 0.1872], ["Rh", "2c", 0.5, 0.5, 0], ["Ga", "4j", 0.5, 0, 0.3716]], "relaxed_in": "r²SCAN", "starting_structure": "a calculated one from the Alexandria database"}, "ground_state": {"method": "r²SCAN", "program": "our DFT code", "energy_above_hull_meV_per_atom": 53, "magnetic_order": "none"}, "notes_on_the_results": {"notes": ["Within 1.5 eV of the Fermi level the density of states, per eV and atom and averaged over about 0.1 eV, is highest (0.50) at the lower end of that range. Within 1.5 eV of the Fermi level it is lowest (0.25) at +1.25 eV."]}, "run_times": {"this_property": ["Our DFT code, r²SCAN single point with density of states (6 atoms, 11×11×11 k-mesh, 21×21×21 k-mesh for the density of states): 29 s on 16 vCPUs (AMD EPYC)."]}}